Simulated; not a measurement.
{"formula": "SrScO(AsO4)", "space_group": "C2/c", "property": "Bader charges", "method": {"name": "r²SCAN, with Bader's analysis of the density", "program": "our DFT code", "known_error": "In our tests on over 100 crystals, our DFT code's and VASP's mean charges of an element differed by 0.01 e in the median, and by about 0.3 e at most, in perchlorates, where our DFT code's match a calculation with all the electrons."}, "notes": ["Sites are numbered by element in the order of the structure's list, and are given only where an element's atoms differ by 0.05 e or more.", "A Bader charge is not an oxidation state: in a salt it's usually smaller, and in an alloy it also counts how the atoms share the space.", "Our own script averages the atoms' charges, and gives any maximum of the density on a bond between two like atoms of a non-metal or metalloid to those atoms.", "The remaining notes are on the crystal's structure and ground state.", "The gap in r²SCAN is typically 20 to 30% too narrow, by our tests."], "values": {"mean_charges_e": {"Sr": 1.66, "Sc": 2.13, "As": 2.82, "O": -1.32}, "charges_of_unlike_sites_e": {"O1": -1.36, "O2": -1.31, "O3": -1.31}, "mean_basin_volumes_Å3": {"Sr": 16.9, "Sc": 8.6, "As": 7.7, "O": 15.4}}, "structure": {"cell": {"a": 6.966, "b": 9.352, "c": 7.308, "beta": 112.55}, "sites": [["Sr", "4e", 0, 0.3272, 0.25], ["Sc", "4a", 0, 0, 0], ["As", "4e", 0, 0.6804, 0.25], ["O", "4e", 0, 0.0761, 0.25], ["O", "8f", 0.1046, 0.2159, 0.6214], ["O", "8f", 0.1743, 0.4285, 0.9176]], "relaxed_in": "r²SCAN", "starting_structure": "a calculated one from the Alexandria database"}, "ground_state": {"method": "r²SCAN", "program": "our DFT code", "energy_above_hull_meV_per_atom": 30, "magnetic_order": "none"}, "run_times": {"this_property": ["Our DFT code, r²SCAN single point with Bader charges (16 atoms, 175 k-points): 8 s on 16 vCPUs (AMD EPYC)."]}}